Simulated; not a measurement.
{"formula": "La3Au2Al4", "space_group": "C2/m", "property": "electric field gradients and quadrupole couplings", "method": {"name": "r²SCAN", "program": "dft", "known_error": "These runs use's own PAW data, which differ from the ground state's."}, "notes": ["The gradients are for atoms at rest. Vzz is the tensor's principal value of largest size. A coupling is the size of eQVzz/h, for the isotope's tabulated quadrupole moment Q (Stone, IAEA, INDC(NDS)-0833, 2021). A site's number counts its element's sites in the structure's order.", "Spin–orbit coupling is left out, which can move the gradients at and beside Au. In our tests it moved some heavy elements' by next to nothing, and Bi's in Bi₂Se₃ by over half."], "caution": "Some of these results are doubtful; see the notes after them.", "values": {"sites": {"La1": {"Vzz_1e21_V_per_m2": 4.32, "asymmetry": 0.11, "isotope": "139La", "quadrupole_coupling_size_MHz": 21.5, "highest_NQR_line_MHz": 4.6}, "La2": {"Vzz_1e21_V_per_m2": 17.7, "asymmetry": 0.33, "isotope": "139La", "quadrupole_coupling_size_MHz": 88.0, "highest_NQR_line_MHz": 18.6}, "Au": {"Vzz_1e21_V_per_m2": -8.31, "asymmetry": 0.98, "isotope": "197Au", "quadrupole_coupling_size_MHz": 110, "highest_NQR_line_MHz": 63.1}, "Al1": {"Vzz_1e21_V_per_m2": 2.04, "asymmetry": 0.69, "isotope": "27Al", "quadrupole_coupling_size_MHz": 7.24, "highest_NQR_line_MHz": 2.02}, "Al2": {"Vzz_1e21_V_per_m2": -0.67, "asymmetry": 0.71, "isotope": "27Al", "quadrupole_coupling_size_MHz": 2.37, "highest_NQR_line_MHz": 0.656}}}, "structure": {"cell": {"a": 11.84, "b": 4.41, "c": 9.068, "beta": 111.72}, "sites": [["La", "2a", 0, 0, 0], ["La", "4i", 0.3964, 0, 0.3224], ["Au", "4i", 0.3354, 0, 0.7005], ["Al", "4i", 0.1447, 0, 0.4276], ["Al", "4i", 0.2693, 0, 0.935]], "relaxed_in": "r²SCAN", "starting_structure": "a calculated one from the Alexandria database"}, "ground_state": {"method": "r²SCAN", "program": "dft", "energy_above_hull_meV_per_atom": 62, "magnetic_order": "none"}, "notes_on_the_results": {"notes": ["By Löwdin's projections in the DFT code, Au's d orbitals hold 9.53 electrons, and dxy + dx²−y² − (dxz + dyz)/2 − dz² is +0.02, with z along the axis of Vzz. These counts move charge from anions to cations, so they compare only between sites with like neighbours, and to about 0.03 electron. A positive imbalance makes Vzz more positive, but uneven p orbitals, which aren't counted, often outweigh it.", "The gradient at Au is less sure than the known error says. Those of linear gold(I) were 11 to 38% too small, and those of square-planar gold(III) up to 1.9 mm/s off, most of all where the measured one is near zero.", "At La1, La2, Al1 and Al2, a coarser mesh of k-points may change the gradient by up to a quarter, or by 0.04 × 10²¹ V/m² where it is small.", "Where the asymmetry is near 1, Vzz's sign and axis say little.", "The remaining notes are on the crystal's structure and ground state.", "The crystal's relaxation moved far from the starting structure.", "Started from a learned potential's guess instead, DFT relaxes the crystal into another form, with space group C2/m and 24.13 Å³ per atom, which is 35 meV per atom lower, and which the energy above the hull doesn't count."]}, "run_times": {"this_property": ["r²SCAN single point with electric field gradients (9 atoms, 1,920 k-points): 93 s on 16 vCPUs (Intel Xeon).", "r²SCAN single point with electric field gradients on a coarser k-mesh as a check (9 atoms, 945 k-points): 3.1 min on 4 vCPUs (Intel Xeon).", "r²SCAN single point (9 atoms, 480 k-points): 13 s on 16 vCPUs (AMD EPYC).", "Together these used 41 vCPU-minutes."]}}